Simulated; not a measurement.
{"layers_of": "NH3", "formula": "H3N", "series": "Only the coverage changes.", "face": "IrAl(110)", "about": "Part of a network of reactions for the thermal atomic layer deposition of IrAl on itself. The slab was cut from the crystal at rev-vdW-DF2's lattice (a = 3.006 Å), and is 6.5 Å thick, with its lowest 50% of atoms held and Al and Ir outermost. In rev-vdW-DF2 it had the lowest surface energy, by only 1 to 3%, of 8 endings of 5 low-index faces that aren't polar, each in its smallest cell, at chemical potentials midway between those of the film's equilibria with its two neighbouring solids. In rev-vdW-DF2's tests of this slab with Cl, CO and an adatom, a finer k-mesh than the energies' moved an energy of adsorption by up to 0.04 eV (2.2%), a wider cell (where the site was the same) by 0.02 eV (1.0%), and more held layers by 0.08 eV (4.1%), where the percentages are of those energies' mean size.", "method": "Plane-wave PAW DFT in our DFT code. rev-vdW-DF2 made the structures and vibrations, from starts that learned potentials proposed, and r²SCAN+rVV10, optB88-vdW and RPBE are single points on those structures. optB88-vdW is close kin to rev-vdW-DF2, so their agreement shows little. RPBE has no dispersion, so it binds large fragments too weakly, to the slab and to each other. A star marks what is adsorbed. Energies are electronic, with no zero-point energy unless they say so. PET-MAD ran with D3 dispersion. The slab is Al32Ir32, with its lowest 32 atoms held, in a cell of 1.02 nm² by 22.5 Å, with a dipole correction. Its k-mesh is 2×2 shifted for structures and 3×3 for energies, which are extrapolated from a Gaussian smearing of 0.2 eV. Each energy had a search for lower electronic states. rev-vdW-DF2's also tested for a magnet, and the other methods have spin only where it found one. Each layer is the lowest that was found with every copy whole and touching the slab, and with no atom of the slab over about 1.8 Å from its site. It has to repeat with the cell, so an order that doesn't fit is missed. Copies may not come within bonding distance, of about 1.25 single bonds, except by metal, Si or B atoms, or as bare P. Nothing here tests a layer against breaking up, or against a compound of the film.", "known_errors": ["Against 9 binding energies of H, O and small molecules on Ru, Rh and Ir, derived from measurements, the mean absolute error was 0.33 eV (29% of the mean size) in rev-vdW-DF2, 0.49 (43%) in r²SCAN+rVV10, 0.33 (29%) in optB88-vdW and 0.29 (25%) in RPBE. In rev-vdW-DF2, all of them were too strong. RPBE's error is mostly that of NH₃ and two alkanes, which it binds too weakly or not at all. In rev-vdW-DF2, 7 differences between them of over 0.2 eV (0.61 on average) were 25% off, and 100% had the right sign. So rev-vdW-DF2 missed our pass mark (0.2 eV and 25%, with differences under 50% off and 85% right in sign). Trends between faces are barely tested. No measured case had a halogen, a precursor or a large ligand, or was on Mo or a compound.", "Against the 7 densest layers seen in vacuum on Ru and Rh, the mean absolute error was 0.10 of a layer (17% of the mean size) in rev-vdW-DF2, 0.14 (23%) in r²SCAN+rVV10, 0.10 (17%) in optB88-vdW and 0.08 (14%) in RPBE. Ours end where one more molecule binds by under 30 kT, partly at assumed temperatures, and Cl's and Br's were 56% and 31% too dense in rev-vdW-DF2, though slow sticking may limit the measured ones. Against 2 measured falls of binding with coverage on Ru, the mean absolute error was 0.18 eV (41% of the mean size) in rev-vdW-DF2, 0.15 (34%) in r²SCAN+rVV10, 0.18 (40%) in optB88-vdW and 0.07 (16%) in RPBE. So rev-vdW-DF2 met our pass mark (20% in the layers, and 0.2 eV and 50% in the falls). No measured case was of a large ligand, or on Mo or a compound.", "For 42 random fragments and faces, a search twice as long from another seed differed by 0.010 eV a copy on average over 216 counts (4% of their mean change with coverage), and 0.24 at worst, where no atom of the slab had moved by over 0.8 Å. Where one had, it was 0.037 eV a copy on average over 69 counts (11% of their mean change with coverage), and 0.23 at worst.", "In 54 random cases with no spin in the narrower cells, VASP's r²SCAN+rVV10 gave the changes in a copy's mean energy with coverage within 0.011 eV of this program's on average (2.4% of their mean size), and 0.05 eV at worst."], "search": "At each count the learned potential PET-MAD began 64 to 96 relaxations, of ordered and random arrangements and of changes to the lowest. Another learned potential also ranked the lowest, with short anneals. DFT relaxed up to 4 of each count, and a lower one may exist.", "reaction": "NH3(g) → NH3*", "how_to_read": "A further copy's energy is the mean for those added since the row before. Structures have z from the clean slab's highest atom, and leave out H. Distances between copies leave out H. Only the last listed copy vibrates, with everything else still, and it needn't be a typical one.", "clean_face_in_rev-vdW-DF2": {"sides_Å": [[10.41, 0.0], [-3.47, 9.82]], "repeats_of_its_smallest_cell": 8, "work_function_eV": 5.22, "highest_atoms_Å": "Al 6.94 6.14 -2.25; Al 1.74 6.14 -2.25; Al 5.21 3.68 -2.25; Al 8.68 1.23 -2.25; Al 0.00 3.68 -2.25; Al 3.47 1.23 -2.25; Al 3.47 8.59 -2.25; Al -1.74 8.59 -2.25; Ir 4.34 6.14 -2.33; Ir -0.87 6.14 -2.33; Ir 2.60 3.68 -2.33; Ir 6.08 1.23 -2.33; Ir 7.81 3.68 -2.33; Ir 0.87 1.23 -2.33; Ir 0.87 8.59 -2.33; Ir 6.08 8.59 -2.33; Al 5.21 7.36 0.00; Al 0.00 7.36 0.00; Al 3.47 4.91 0.00; Al 6.94 2.45 0.00; Al -1.73 4.91 0.00; Al 1.74 2.45 0.00; Al 5.21 0.00 0.00; Al 0.00 0.00 0.00; Ir 6.08 4.91 -0.25; Ir 0.87 4.91 -0.25; Ir 4.34 2.45 -0.24; Ir 7.81 0.00 -0.24; Ir -0.87 2.45 -0.24; Ir 2.60 0.00 -0.24; Ir 2.60 7.36 -0.25; Ir -2.60 7.36 -0.25"}, "layers": [{"copies": 1, "per_nm²": 1.0, "each_further_copy_eV": {"rev-vdW-DF2": -0.93, "r²SCAN+rVV10": -1.01, "optB88-vdW": -0.95, "RPBE": -0.53, "range": "0.48 eV, 56% of their mean size (0.08 eV without RPBE)", "signs": "agree"}, "in_rev-vdW-DF2": {"copies_by_their_bonds": {"N to 1 Al": 1}, "bonds_to_the_slab_Å": {"N–Al": "2.08"}, "mean_bader_charge_e": -0.04, "work_function_eV": 4.24, "largest_move_of_a_slab_atom_Å": 0.28, "the_last_copy's_wavenumbers_cm-1": "38i 97 103 310 577 589 1187 1574 1582 3296 3420 3424", "structure_Å": "N 3.50 4.92 2.36"}}, {"copies": 2, "per_nm²": 2.0, "each_further_copy_eV": {"rev-vdW-DF2": -0.79, "r²SCAN+rVV10": -0.94, "optB88-vdW": -0.75, "RPBE": -0.33, "range": "0.61 eV, 87% of their mean size (0.19 eV without RPBE)", "signs": "agree"}, "mean_of_all_copies_eV": {"rev-vdW-DF2": -0.86, "r²SCAN+rVV10": -0.97, "optB88-vdW": -0.85, "RPBE": -0.43}, "in_rev-vdW-DF2": {"copies_by_their_bonds": {"N to 1 Ir": 1, "N to 1 Al": 1}, "bonds_to_the_slab_Å": {"N–Al": "2.08", "N–Ir": "2.22"}, "to_the_nearest_other_copy_Å": "5.12", "mean_bader_charge_e": 0.04, "work_function_eV": 3.52, "largest_move_of_a_slab_atom_Å": 0.28, "the_last_copy_is_bonded": "N to 1 Al", "the_last_copy's_wavenumbers_cm-1": "68 88 108 303 564 583 1153 1567 1580 3286 3414 3429", "structure_Å": "N 4.46 9.83 2.09; N 3.51 4.81 2.36"}}, {"copies": 3, "per_nm²": 2.9, "each_further_copy_eV": {"rev-vdW-DF2": -0.63, "r²SCAN+rVV10": -0.74, "optB88-vdW": -0.59, "RPBE": -0.15, "range": "0.59 eV, 112% of their mean size (0.15 eV without RPBE)", "signs": "agree"}, "mean_of_all_copies_eV": {"rev-vdW-DF2": -0.78, "r²SCAN+rVV10": -0.89, "optB88-vdW": -0.76, "RPBE": -0.34}, "in_rev-vdW-DF2": {"copies_by_their_bonds": {"N to 1 Ir": 2, "N to 1 Al": 1}, "bonds_to_the_slab_Å": {"N–Al": "2.09", "N–Ir": "2.22"}, "to_the_nearest_other_copy_Å": "4.94 to 5.03", "mean_bader_charge_e": 0.04, "work_function_eV": 3.05, "largest_move_of_a_slab_atom_Å": 0.28, "the_last_copy_is_bonded": "N to 1 Al", "the_last_copy's_wavenumbers_cm-1": "17 85 108 299 554 578 1130 1560 1574 3283 3416 3430", "structure_Å": "N -0.84 9.69 2.07; N 0.83 5.04 2.07; N 6.92 2.49 2.37"}}, {"copies": 4, "per_nm²": 3.9, "each_further_copy_eV": {"rev-vdW-DF2": -0.56, "r²SCAN+rVV10": -0.57, "optB88-vdW": -0.58, "RPBE": -0.11, "range": "0.47 eV, 103% of their mean size (0.02 eV without RPBE)", "signs": "agree"}, "mean_of_all_copies_eV": {"rev-vdW-DF2": -0.73, "r²SCAN+rVV10": -0.81, "optB88-vdW": -0.72, "RPBE": -0.28}, "in_rev-vdW-DF2": {"copies_by_their_bonds": {"N to 1 Al": 2, "N to 1 Ir": 2}, "bonds_to_the_slab_Å": {"N–Al": "2.09 to 2.10", "N–Ir": "2.22"}, "to_the_nearest_other_copy_Å": "4.96 to 4.97", "mean_bader_charge_e": -0.02, "work_function_eV": 2.68, "largest_move_of_a_slab_atom_Å": 0.24, "the_last_copy_is_bonded": "N to 1 Ir", "the_last_copy's_wavenumbers_cm-1": "49 116 143 333 633 635 1114 1562 1578 3276 3392 3415", "structure_Å": "N 7.00 9.78 2.34; N 5.27 -0.04 2.34; N 0.77 4.87 2.07; N 5.97 4.88 2.07"}}, {"copies": 5, "per_nm²": 4.9, "each_further_copy_eV": {"rev-vdW-DF2": -0.27, "r²SCAN+rVV10": -0.37, "optB88-vdW": -0.25, "RPBE": 0.29, "range": "0.66 eV, 224% of their mean size (0.12 eV without RPBE)", "signs": "differ, but only by RPBE's"}, "mean_of_all_copies_eV": {"rev-vdW-DF2": -0.64, "r²SCAN+rVV10": -0.72, "optB88-vdW": -0.62, "RPBE": -0.17}, "in_rev-vdW-DF2": {"copies_by_their_bonds": {"N to 1 Ir": 3, "N to 1 Al": 2}, "bonds_to_the_slab_Å": {"N–Al": "2.10 to 2.16", "N–Ir": "2.23 to 2.24"}, "to_the_nearest_other_copy_Å": "3.15 to 4.77", "mean_bader_charge_e": -0.03, "work_function_eV": 2.51, "largest_move_of_a_slab_atom_Å": 0.29, "the_last_copy_is_bonded": "N to 1 Ir", "the_last_copy's_wavenumbers_cm-1": "133 150 240 304 583 593 1081 1564 1582 3219 3343 3398", "structure_Å": "N 6.91 2.54 2.38; N 5.59 7.24 2.31; N 0.77 4.64 2.07; N 2.36 0.18 2.06; N 2.48 7.68 2.06"}}, {"copies": 6, "per_nm²": 5.9, "each_further_copy_eV": {"rev-vdW-DF2": -0.14, "r²SCAN+rVV10": -0.09, "optB88-vdW": -0.17, "RPBE": 0.41, "range": "0.58 eV, 286% of their mean size (0.08 eV without RPBE)", "signs": "differ, but only by RPBE's"}, "mean_of_all_copies_eV": {"rev-vdW-DF2": -0.55, "r²SCAN+rVV10": -0.62, "optB88-vdW": -0.55, "RPBE": -0.07}, "in_rev-vdW-DF2": {"copies_by_their_bonds": {"N to 1 Al": 3, "N to 1 Ir": 3}, "bonds_to_the_slab_Å": {"N–Al": "2.13 to 2.22", "N–Ir": "2.23 to 2.25"}, "to_the_nearest_other_copy_Å": "3.10 to 3.43", "mean_bader_charge_e": -0.07, "work_function_eV": 2.47, "largest_move_of_a_slab_atom_Å": 0.25, "the_last_copy_is_bonded": "N to 1 Ir", "the_last_copy's_wavenumbers_cm-1": "136 155 262 313 604 626 1090 1555 1580 3198 3316 3368", "structure_Å": "N 2.05 2.49 2.31; N 5.81 4.83 2.08; N 0.37 7.01 2.34; N 5.39 0.10 2.37; N 9.38 2.43 2.06; N 7.70 7.69 2.05"}}, {"copies": 7, "per_nm²": 6.8, "each_further_copy_eV": {"rev-vdW-DF2": 0.61, "r²SCAN+rVV10": 0.33, "optB88-vdW": 0.79, "RPBE": 1.41, "range": "1.08 eV, 138% of their mean size (0.46 eV without RPBE)", "signs": "agree"}, "mean_of_all_copies_eV": {"rev-vdW-DF2": -0.39, "r²SCAN+rVV10": -0.48, "optB88-vdW": -0.36, "RPBE": 0.14}, "in_rev-vdW-DF2": {"copies_by_their_bonds": {"N to 1 Ir": 7}, "bonds_to_the_slab_Å": {"N–Ir": "2.25 to 2.32"}, "to_the_nearest_other_copy_Å": "3.15 to 3.42", "mean_bader_charge_e": -0.04, "work_function_eV": 2.63, "largest_move_of_a_slab_atom_Å": 0.19, "the_last_copy's_wavenumbers_cm-1": "130 165 245 253 570 594 1106 1541 1571 3131 3251 3327", "structure_Å": "N -2.18 7.06 2.09; N -0.89 2.81 2.08; N 8.00 -0.13 2.10; N 5.69 5.21 2.11; N 2.20 0.26 2.11; N 4.64 2.25 2.09; N 2.21 7.19 2.10"}}, {"copies": 8, "per_nm²": 7.8, "each_further_copy_eV": {"rev-vdW-DF2": -0.22, "r²SCAN+rVV10": 0.24, "optB88-vdW": -0.63, "RPBE": 0.15, "range": "0.87 eV, 281% of their mean size (0.87 eV without RPBE)", "signs": "differ"}, "mean_of_all_copies_eV": {"rev-vdW-DF2": -0.37, "r²SCAN+rVV10": -0.39, "optB88-vdW": -0.39, "RPBE": 0.14}, "in_rev-vdW-DF2": {"copies_by_their_bonds": {"N to 1 Al": 8}, "bonds_to_the_slab_Å": {"N–Al": "2.19 to 2.24"}, "to_the_nearest_other_copy_Å": "3.06 to 3.11", "mean_bader_charge_e": -0.16, "work_function_eV": 2.33, "largest_move_of_a_slab_atom_Å": 0.11, "the_last_copy's_wavenumbers_cm-1": "147 164 172 331 471 492 1024 1505 1590 3162 3304 3332", "structure_Å": "N 0.34 7.05 2.29; N 1.46 9.94 2.29; N 7.22 2.29 2.28; N -2.09 5.19 2.29; N 3.20 5.06 2.28; N 5.49 7.23 2.29; N -0.32 0.31 2.29; N 2.11 2.16 2.29"}}], "denser_layers": "With 9 copies PET-MAD's relaxations left no such layer: a copy rose out of contact with the slab (32 starts). DFT didn't try that count. So the last row is where the search ended, and a real layer may saturate before or after it.", "unevenness": "In rev-vdW-DF2 these counts lie above patches of a thinner and a denser layer: 7 (0.42 eV a cell). Either the copies gather into islands, or the cell or the search missed a lower arrangement.", "lower_structures": ["In rev-vdW-DF2, with 8 in the cell, a start in which a copy rose out of contact with the slab ended 0.74 eV a cell lower, so that layer is at best metastable."], "whether_the_methods_agree_on_further_copies": {"margin_eV": 0.05, "on_each_member's_sign": {"agree": 5, "disagree": 3}, "on_each_pair's_order": {"agree": 23, "disagree": 2, "too_close_to_tell": 3}}, "run_times": ["a search for a fragment's layers with the learned potential PET-MAD (100 atoms): 1,272 s on 16 vCPUs (AMD EPYC).", "anneals by molecular dynamics, and relaxations with a learned potential, and not DFT, 8 runs (68 to 96 atoms): 78 to 136 s each on one shared H100.", "relaxations with a learned potential, and not DFT, 8 runs (68 to 96 atoms): 1 to 2 s each on one shared H100.", "rev-vdW-DF2 relaxation of a slab in our DFT code, 31 runs (64 to 96 atoms): 18 to 381 s each on 16 vCPUs (AMD EPYC).", "rev-vdW-DF2 single point on a slab in our DFT code, with a search for lower electronic states, 10 runs (64 to 96 atoms): 18 to 296 s each on 16 vCPUs (AMD EPYC).", "r²SCAN+rVV10 single point on a slab in our DFT code, with a search for lower electronic states, 9 runs (64 to 96 atoms): 67 to 167 s each on 16 vCPUs (AMD EPYC).", "optB88-vdW single point on a slab in our DFT code, with a search for lower electronic states, 9 runs (64 to 96 atoms): 24 to 57 s each on 16 vCPUs (AMD EPYC).", "RPBE single point on a slab in our DFT code, with a search for lower electronic states, 9 runs (64 to 96 atoms): 18 to 46 s each on 16 vCPUs (AMD EPYC).", "rev-vdW-DF2 force constants of an adsorbate by finite differences in our DFT code, 8 runs (68 to 96 atoms): 273 to 376 s each on 16 vCPUs (AMD EPYC)."]}